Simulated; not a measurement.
{"formula": "PbCeV2O8", "space_group": "I-4m2", "property": "band gap", "method": {"name": "HSE06, without phonons or spin–orbit coupling, but for the values that name the coupling", "program": "dft", "known_error": "In our three tests on gaps that end in an empty f level, HSE06 without spin–orbit coupling lay 0 to 1.1 eV above the measured optical gap."}, "notes": ["The change that spin–orbit coupling makes to the gap is from HSE06 made self-consistent with it.", "Coordinates of k are in the reciprocal axes of the conventional cell."], "values": {"band_gap_eV": 1.7, "gap_type": "indirect", "valence_top_at": "zone-boundary point k = (0.5, 0.5, 0.5)", "conduction_bottom_at": "zone-boundary point k = (0.5, 0.5, 0)", "least_direct_gap_eV": 1.75, "least_direct_gap_at": "zone-boundary point k = (0.5, 0.5, 0.5)", "band_gap_with_spin_orbit_eV": 1.52, "least_direct_gap_with_spin_orbit_eV": 1.56}, "structure": {"cell": {"a": 7.376, "c": 6.433}, "sites": [["Pb", "2a", 0, 0, 0], ["Ce", "2c", 0, 0.5, 0.25], ["V", "2b", 0, 0, 0.5], ["V", "2d", 0, 0.5, 0.75], ["O", "8i", 0.1876, 0, 0.6583], ["O", "8i", 0.3287, 0, 0.0709]], "relaxed_in": "r²SCAN", "starting_structure": "a calculated one, made by putting other elements into a structure from the Materials Project or the Crystallography Open Database and relaxing it with the learned potential PET-OMat"}, "ground_state": {"method": "r²SCAN", "program": "dft", "energy_above_hull_meV_per_atom": 0, "band_gap_eV": 0.81, "band_gap_with_spin_orbit_eV": 0.64, "magnetic_order": "none"}, "notes_on_the_results": {"notes": ["The coupling changes the ground state's gap by at most a third, and on average narrows its direct gaps by under a third of the least one, so the bands are taken not to be inverted by it."]}, "run_times": {"this_property": ["HSE06 single point with band energies (12 atoms, 5×5×5 k-mesh, bands at 5 k-points): 1.7 min on 16 vCPUs (Intel Xeon).", "HSE06+SOC single point with band energies (12 atoms, 5×5×5 k-mesh, bands at 2 k-points): 5.3 min on 32 vCPUs (Intel Xeon).", "Together these used 3.3 vCPU-hours."]}}